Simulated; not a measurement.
{"formula": "LiCuNp2O2Se2", "space_group": "P-4m2", "property": "Bader charges", "method": {"name": "r²SCAN, with Bader's analysis of the density", "program": "our DFT code", "known_error": "In our tests on over 100 crystals, our DFT code's and VASP's mean charges of an element differed by 0.01 e in the median, and by about 0.3 e at most, in perchlorates, where our DFT code's match a calculation with all the electrons."}, "notes": ["A Bader charge is not an oxidation state: in a salt it's usually smaller, and in an alloy it also counts how the atoms share the space.", "Our own script averages the atoms' charges, and gives any maximum of the density on a bond between two like atoms of a non-metal or metalloid to those atoms.", "The values leave out spin–orbit coupling.", "The remaining notes are on the crystal's structure and ground state.", "A partly filled 5f shell has several states in r²SCAN, and a calculation can end in one that is up to 0.1 eV per atom above the lowest, with another gap and another ranking of the magnetic orders.", "The ground state's moments on neptunium are the spins alone, without the orbital moments that spin–orbit coupling brings. The real moments on neptunium, and their order, may be quite different, or they may vanish.", "r²SCAN puts the filled 5f levels of neptunium too high and the empty ones too low, so the real gap may be much wider than r²SCAN's.", "r²SCAN can choose the wrong magnetic order, or give one to a crystal that really has none."], "structure": {"cell": {"a": 3.973, "c": 8.763}, "sites": [["Li", "1a", 0, 0, 0], ["Cu", "1b", 0.5, 0.5, 0], ["Np", "2g", 0, 0.5, 0.3574], ["O", "1c", 0.5, 0.5, 0.5], ["O", "1d", 0, 0, 0.5], ["Se", "2g", 0, 0.5, 0.8275]], "relaxed_in": "r²SCAN", "starting_structure": "a calculated one from the Open Quantum Materials Database"}, "values": {"mean_charges_e": {"Li": 0.87, "Cu": 0.25, "Np": 2.02, "O": -1.34, "Se": -1.24}, "mean_basin_volumes_Å3": {"Li": 3.3, "Cu": 15.1, "Np": 19.5, "O": 12.0, "Se": 28.4}}, "ground_state": {"method": "r²SCAN", "program": "our DFT code", "energy_above_hull_meV_per_atom": 70, "magnetic_order": "antiferromagnetic"}, "run_times": {"this_property": ["Our DFT code, r²SCAN single point with Bader charges (16 atoms, 150 k-points, spin-polarised): 79 s on 16 vCPUs (AMD EPYC)."]}}